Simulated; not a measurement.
{"formula": "FeAlAm3S7", "space_group": "P6_3", "property": "plasma frequency and Fermi velocity", "method": {"name": "r²SCAN", "program": "The DFT code and BoltzTraP2 26.3.1", "known_error": "In our tests on 28 metals, its plasma frequencies missed the measured ones by 13% in the median and were mostly too high, most of all in the magnets Fe and FeSn, at 1.7 and 2.6 times the measured."}, "notes": ["BoltzTraP2 interpolated the bands from 7502 irreducible k-points. The sums over the Fermi surface are at 300 K, without spin–orbit coupling. The plasma frequency is Drude's, unscreened. All electrons are taken to have one mean free path λ, which isn't calculated. Correlations that make electrons heavier are left out.", "In reality an actinide's 5f bands are much changed by spin–orbit coupling and by correlation, which are left out, so these figures are only a rough guide wherever those bands reach the Fermi level.", "These are the figures of the magnetic order that is given, and can change much with that order.", "The remaining notes are on the crystal's structure and ground state.", "Nearly all the compounds of Am from which the hull is built are copies of like elements' compounds, so a missing competing phase is likelier than usual.", "A partly filled 5f shell has several states in r²SCAN, and a calculation can end in one that is up to 0.1 eV per atom above the lowest, with another gap and another ranking of the magnetic orders. In our tests against measurement, r²SCAN bound trivalent americium too weakly, by about 0.8 eV for each Am atom, and tetravalent by 0.4. So it can make americium divalent where it really isn't.", "The ground state's moments on americium are the spins alone, without the orbital moments that spin–orbit coupling brings. In trivalent americium, the usual kind, the orbital moment cancels the spin, so americium may really have no moment.", "r²SCAN puts the filled 5f levels of americium too high and the empty ones too low, which can close a gap, and then makes its magnetic order unreliable.", "Without a U, r²SCAN can turn an insulating sulfide or selenide with moments into a metal, as r²SCAN did GaV₄S₈ in our tests, though most such metals had no gap in HSE06 either.", "r²SCAN can give a metal moments that are too large, or that the real one lacks, and can choose the wrong order."], "caution": "The crystal's structure or ground state is in some doubt; see the notes after the results.", "values": {"plasma_frequency_eV": 0.6, "rms_fermi_velocity_1e5_m_per_s": 0.64, "resistivity_times_mean_free_path_1e-16_ohm_m2": 99.1, "lowest_plasma_frequency_eV": 0.54, "highest_plasma_frequency_eV": 0.69, "resistivity_times_mean_free_path_along_best_axis_1e-16_ohm_m2": 73.3, "resistivity_times_mean_free_path_along_worst_axis_1e-16_ohm_m2": 120, "spin_polarisation_of_current_percent": 100}, "structure": {"cell": {"a": 9.887, "c": 6.173}, "sites": [["Fe", "2a", 0, 0, 0], ["Al", "2b", "1/3", "2/3", 0.1107], ["Am", "6c", 0.1433, 0.3795, 0.6842], ["S", "2b", "1/3", "2/3", 0.4713], ["S", "6c", 0.0966, 0.5786, 0.963], ["S", "6c", 0.0928, 0.2288, 0.2701]], "relaxed_in": "r²SCAN", "starting_structure": "a guess, made by putting other elements into another crystal's structure, with its cell estimated from like compounds, by learned potentials and a fit to DFT's volumes"}, "ground_state": {"method": "r²SCAN", "program": "dft", "energy_above_hull_meV_per_atom": 12, "magnetic_order": "ferrimagnetic"}, "notes_on_the_results": {"notes": ["The plasma frequency is 0.54 eV in the ab plane and 0.69 along c, with a root mean square of 0.60.", "The resistivity times λ is 120 × 10⁻¹⁶ Ω m² in the ab plane and 73.3 along c, with a harmonic mean of 99.1.", "The mean plasma frequency is 0.60 eV for the majority spin and 0.00 eV for the minority spin, which add in squares. In these sums the two spins have 0.71 and 0.00 states per eV and atom. With one relaxation time, the current's spin polarisation is 100%, in favour of the majority spin.", "The remaining notes are on the crystal's structure and ground state.", "Spin–orbit coupling takes the ground state's density of states at the Fermi level from 0.63 to 0.82 per eV per atom. So large a change may come from a sharp peak, and is then unreliable."]}, "run_times": {"this_property": ["r²SCAN single point with band energies, 58 runs (24 atoms, 200 k-points, spin-polarised): from 4.0 min (bands at 25 k-points) to 31 min (bands at 278 k-points) on 16 vCPUs (Intel Xeon), summing to 14 h.", "BoltzTraP2, band interpolation and Boltzmann transport, 6 runs (24 atoms): from 3 s (17 bands, 25 irreducible k-points) to 51 s (17 bands, 2,706 irreducible k-points) on 4 vCPUs, summing to 80 s.", "BoltzTraP2, band interpolation and Boltzmann transport (24 atoms, 17 bands, 7,502 irreducible k-points): 4.5 min on 32 vCPUs (AMD EPYC).", "Together these used 226 vCPU-hours."]}}